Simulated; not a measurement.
{"material": "TiN(001) on Hf-ended SrHfO₃(010) (orthorhombic perovskite structure)", "family": "metal films on oxides and halides", "design": {"metal": "TiN(001)", "substrate": "SrHfO3(010):Hf"}, "interface": "TiN(001) on Hf-ended SrHfO₃(010) (orthorhombic perovskite structure)", "metal_structure": "rock salt", "model": "A clean film on a clean face, at 0 K. It is strained to a common cell with at least six of its atoms to a layer, and never to a smaller one or a multiple of that, even where the two lattices match, so it usually meets the face at many different sites. The work of adhesion is the work to part them, or twice the metal's surface energy if that is less. The contact angle follows from it by the Young–Dupré equation.", "method": "r²SCAN+rVV10 with PAW at 450 eV, in the DFT code. The learned potential PET-MAD searched for the face's reconstruction and the film's placing, and DFT relaxed the lowest that it found, with the ceramic's lower half held and the film's outer layers rigid. There is no dipole correction. The metal's surface energy is for the film's own strain, by r²SCAN+rVV10, with its own PAW datasets and a smooth cutoff centred on 510 eV. The crystal was strained in the plane as the film is, and its planes' spacing was relaxed. A slab of eight such planes, with one cell in the plane and so no room to reconstruct, was relaxed, and counted from that crystal. With no strain that method gives 1.77 J/m², against 1.78 at 450 eV in the DFT code. Each material's crystal, the ceramic's surface energy and an insulator's band edges were calculated once beforehand, and aren't among this design's timed runs. The crystals and edges are from the DFT code, and a surface energy whose method isn't given above is from the DFT code.", "check_against_measurements": {"summary": "The work of adhesion was compared with published wetting, mostly read at second hand (Harding 1970, Ogino 1973, Li 1992, Gladkikh 2015, and others). Nearly all is of liquid drops, whose works were divided by 0.78, the median ratio of the liquids' measured tensions to the calculated surface energies. On 46 pairs, changes were 0.73 J/m² off, against 0.84 for predicting none, but changes of substrate alone were no better than predicting none, and Fe, Co and Ni on silica came out about 1 J/m² too low. So the least change is supported only for a change of metal. A single contact angle, fitted to all pairs, does better, at 0.60. Pairs that reacted in the laboratory were left out, though some are allowed here, such as Ti on MgO. The angle was not scored, and the height and the barrier are unchecked. Three pairs that were found later, on Y₂O₃ and BaTiO₃, were missed by 0.4 to 0.6 J/m², and leave those figures nearly as they are. Only 16 of the listed crystals were compared, so the rest are unchecked, as are films of Sb, Bi and compounds.", "properties": {"work of adhesion": {"bar": "missed, with an error in a change of 0.73 J/m² where at most 0.45 was allowed, and 73% of signs right where 80% were needed", "least_change_taken_as_resolved": "0.8 J/m²"}}, "failed": {"a work of adhesion's change between two substrates": "an error in a change of 0.68 J/m², against a bar of 0.45 and 0.60 for predicting no change"}}, "warnings": ["This face's ending names its highest atoms, or an ionic crystal's highest cation, which needn't make up its whole outer plane.", "The film is perfectly ordered, and none of its elements is let gather at a face. Its contact angle is only formal."], "caution": "Some of these results are doubtful; see the notes after them.", "work_of_adhesion_J_per_m2": 2.51, "work_to_part_J_per_m2": 2.51, "work_to_part_before_sides_relax_J_per_m2": 2.87, "work_to_part_by_PET_MAD_J_per_m2": 1.76, "given_back_as_sides_relax_J_per_m2": {"film": 0.23, "ceramic": 0.12}, "contact_angle_degrees": 53, "metal_surface_energy_J_per_m2": 1.58, "ceramic_surface_energy_mean_of_both_faces_J_per_m2": 1.52, "first_layer_above_highest_ceramic_atom_angstrom": 2.12, "first_layer_to_nearest_ceramic_atom": {"N–Sr": {"least_angstrom": 4.27, "mean_angstrom": 4.64, "film_atoms": 4, "film_atoms_near_the_least": 2, "near_means_within_angstrom": 0.35}, "N–O": {"least_angstrom": 2.89, "mean_angstrom": 2.94, "film_atoms": 4, "film_atoms_near_the_least": 4, "near_means_within_angstrom": 0.35}, "N–Hf": {"least_angstrom": 2.21, "mean_angstrom": 2.96, "film_atoms": 4, "film_atoms_near_the_least": 2, "near_means_within_angstrom": 0.35}, "Ti–Sr": {"least_angstrom": 4.65, "mean_angstrom": 4.66, "film_atoms": 4, "film_atoms_near_the_least": 4, "near_means_within_angstrom": 0.35}, "Ti–O": {"least_angstrom": 2.12, "mean_angstrom": 2.26, "film_atoms": 4, "film_atoms_near_the_least": 4, "near_means_within_angstrom": 0.35}, "Ti–Hf": {"least_angstrom": 3.05, "mean_angstrom": 3.07, "film_atoms": 4, "film_atoms_near_the_least": 4, "near_means_within_angstrom": 0.35}}, "in_the_top_angstrom_of_a_cell_of_the_bare_face": "4 O and 2 Hf", "area_angstrom2": 33.3, "film_principal_strains": [-0.0325, -0.0371], "angle_as_laid_between_film_shortest_in_plane_bond_and_face_shortest_repeat_degrees": 44.9, "k_mesh": [5, 5, 1], "electron_barrier_with_HSE06_edges_eV": 1.56, "ceramic_HSE06_gap_on_its_mesh_eV": 5.88, "barrier_range_over_the_middle_atoms_eV": 0.66, "barrier_definition": "The bulk's HSE06 conduction edge, lined up on the electrostatic potential at the slab's middle atoms, less the slab's r²SCAN+rVV10 Fermi level. The range is the span of those atoms' line-ups. That span is between single sites of a thin, relaxed slab, and isn't the mean's error. In 173 test designs the innermost atoms alone moved the mean by at most about 0.25 eV.", "bulk_HSE06_and_r2SCAN_edges_seconds_on_16_CPUs": 79, "crystals": ["SrHfO₃ is indexed in Pnma, with a = 5.781 Å, b = 8.139 Å, c = 5.754 Å, as DFT relaxed it. It started from the Materials Project's entry mp-3378, which PET-MAD relaxed first."], "structure_relaxed_by_PET_MAD": {"cell_angstrom": [[5.754, 0.0, 0.0], [0.0, 5.781, 0.0], [0.0, 0.0, 25.839]], "elements": ["Sr", "Sr", "O", "O", "O", "O", "Hf", "Hf", "O", "O", "Sr", "Sr", "O", "O", "O", "O", "Hf", "Hf", "O", "O", "Ti", "Ti", "Ti", "Ti", "N", "N", "N", "N", "Ti", "Ti", "Ti", "Ti", "N", "N", "N", "N", "Ti", "Ti", "Ti", "Ti", "N", "N", "N", "N", "Ti", "Ti", "Ti", "Ti", "N", "N", "N", "N"], "positions_angstrom": [[5.654, 5.559, 5.641], [2.976, 2.668, 5.642], [5.371, 3.041, 5.5], [3.26, 0.15, 5.5], [1.665, 4.096, 7.228], [1.212, 1.206, 7.228], [2.87, 5.756, 7.483], [0.007, 2.865, 7.483], [4.503, 4.524, 7.822], [4.128, 1.633, 7.822], [2.901, 2.978, 9.646], [5.738, 0.086, 9.642], [2.528, 5.737, 9.583], [0.357, 2.846, 9.581], [4.318, 1.468, 11.477], [4.329, 4.362, 11.471], [0.019, 2.916, 11.573], [2.87, 0.026, 11.574], [1.438, 1.456, 11.802], [1.458, 4.341, 11.801], [4.325, 4.354, 14.005], [4.324, 7.244, 14.002], [7.202, 4.352, 13.935], [7.2, 7.243, 13.936], [5.752, 2.907, 13.826], [5.758, 5.798, 13.95], [2.891, 2.907, 13.951], [2.898, 5.797, 13.826], [5.765, 5.796, 16.074], [5.763, 2.906, 16.011], [2.881, 5.796, 16.012], [2.881, 2.906, 16.075], [4.324, 4.351, 16.079], [4.324, 7.24, 16.079], [7.201, 4.35, 16.074], [7.201, 7.241, 16.074], [4.326, 4.352, 18.226], [4.326, 7.243, 18.226], [7.202, 4.352, 18.226], [7.202, 7.243, 18.226], [5.764, 2.907, 18.226], [5.764, 5.798, 18.226], [2.887, 2.907, 18.226], [2.887, 5.798, 18.226], [5.764, 5.798, 20.339], [5.764, 2.907, 20.339], [2.887, 5.798, 20.339], [2.887, 2.907, 20.339], [4.326, 4.352, 20.339], [4.326, 7.243, 20.339], [7.202, 4.352, 20.339], [7.202, 7.243, 20.339]]}, "structure_relaxed_by_DFT": {"cell_angstrom": [[5.754, 0.0, 0.0], [0.0, 5.781, 0.0], [0.0, 0.0, 25.839]], "elements": ["Sr", "Sr", "O", "O", "O", "O", "Hf", "Hf", "O", "O", "Sr", "Sr", "O", "O", "O", "O", "Hf", "Hf", "O", "O", "Ti", "Ti", "Ti", "Ti", "N", "N", "N", "N", "Ti", "Ti", "Ti", "Ti", "N", "N", "N", "N", "Ti", "Ti", "Ti", "Ti", "N", "N", "N", "N", "Ti", "Ti", "Ti", "Ti", "N", "N", "N", "N"], "positions_angstrom": [[5.654, 5.559, 5.641], [2.976, 2.668, 5.642], [5.371, 3.041, 5.5], [3.26, 0.15, 5.5], [1.665, 4.096, 7.228], [1.212, 1.206, 7.228], [2.87, 5.756, 7.483], [0.007, 2.865, 7.483], [4.503, 4.524, 7.822], [4.128, 1.633, 7.822], [2.89, 2.972, 9.649], [5.744, 0.074, 9.647], [2.535, 5.737, 9.556], [0.345, 2.872, 9.555], [4.312, 1.474, 11.449], [4.322, 4.365, 11.508], [0.018, 2.916, 11.566], [2.864, 0.03, 11.566], [1.438, 1.466, 11.729], [1.443, 4.356, 11.73], [4.319, 4.359, 13.867], [4.318, 7.25, 13.886], [7.195, 4.358, 13.845], [7.195, 7.249, 13.848], [5.752, 2.912, 13.772], [5.753, 5.804, 13.916], [2.884, 2.913, 13.916], [2.884, 5.806, 13.771], [5.76, 5.802, 16.025], [5.758, 2.914, 15.889], [2.879, 5.802, 15.888], [2.878, 2.913, 16.025], [4.318, 4.358, 15.987], [4.318, 7.248, 15.992], [7.195, 4.358, 15.995], [7.195, 7.248, 15.995], [4.319, 4.358, 18.154], [4.319, 7.248, 18.154], [7.196, 4.358, 18.154], [7.196, 7.248, 18.154], [5.757, 2.913, 18.154], [5.757, 5.803, 18.154], [2.881, 2.913, 18.154], [2.881, 5.803, 18.154], [5.757, 5.803, 20.267], [5.757, 2.912, 20.267], [2.881, 5.803, 20.267], [2.881, 2.912, 20.267], [4.319, 4.358, 20.267], [4.319, 7.248, 20.267], [7.196, 4.358, 20.267], [7.196, 7.248, 20.267]]}, "notes_on_the_results": {"warnings": ["To fit the cell, the film's area is reduced by over 5%. The metal's surface energy is that strained film's. The comparison with measurements used unstrained ones, so it doesn't test this one.", "The work to part, the contact angle and any cap on the work of adhesion are the strained film's too. A thick film or a drop would shed the strain, and its values would need a less strained cell."]}, "run_times": ["search of a film's placings with PET-MAD (52 atoms): 38 s on 16 vCPUs (AMD EPYC).", "r²SCAN+rVV10 relaxation of a slab, 5 runs (20 to 52 atoms): 31 to 158 s each on 16 vCPUs (AMD EPYC, Intel Xeon).", "r²SCAN+rVV10 levels of a slab (52 atoms): 42 s on 16 vCPUs (AMD EPYC).", "r²SCAN+rVV10 relaxation of a metal's crystal and slab, 2 runs (16 atoms): 81 to 90 s each on 16 vCPUs (Intel Xeon)."]}